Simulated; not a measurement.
{"formula": "K2LiInAs2", "space_group": "Cmce", "property": "point defect", "of": {"defect": "interstitial As"}, "method": {"name": "r²SCAN+rVV10 supercell at one k-point, searched from several starting structures in PBEsol, corrected for its size, and set against HSE06's band edges", "program": "VASP 6.6.1, with our DFT code for the band edges and the permittivity, and pydefect 0.10.1 for the correction"}, "notes": ["Charges from +3 to −3 were calculated, in a supercell of 48 atoms whose images lie 11.9 Å apart. There, at one mean-value k-point, away from Γ, VASP relaxed 24 defect structures with PBEsol, and then, with r²SCAN+rVV10, the best at each charge that the defect held. A relaxation stops, often at its first step in the second functional, once it is predicted to gain under 4 meV more in the first or 8 meV in the second, and that gain is counted. One that runs out of steps may have up to 50 meV left. The size correction (after Kumagai and Oba) uses a static permittivity of 9.0 to 14.0 by axis.", "The remaining notes are on the crystal's structure and ground state.", "The gap in r²SCAN+rVV10 is typically 20 to 30% too narrow, by our tests."], "caution": "Some of these results are doubtful; see the notes after them.", "structure": {"cell": {"a": 12.818, "b": 15.461, "c": 6.367}, "sites": [["K", "8e", 0.25, 0.1766, 0.25], ["K", "8f", 0, 0.1741, 0.7263], ["Li", "8d", 0.3805, 0, 0], ["In", "8d", 0.1319, 0, 0], ["As", "8e", 0.25, 0.3987, 0.25], ["As", "8f", 0, 0.0984, 0.2312]], "relaxed_in": "r²SCAN+rVV10", "starting_structure": "a measured one from the Crystallography Open Database"}, "values": {"host_band_gap_eV": 1.42, "stable_charges": [1, 0, -1], "transition_levels": [{"charges": "+1/0", "above_valence_band_eV": 0.57, "below_conduction_band_eV": 0.84}, {"charges": "0/-1", "above_valence_band_eV": 0.83, "below_conduction_band_eV": 0.59}], "formation_energy_with_fermi_level_at_valence_band_top_eV": {"+3": 2.12, "+2": 1.5, "+1": 1.39, "0": 1.96, "-1": 2.79}, "formation_energy_with_fermi_level_in_mid_gap_eV": 1.96, "growth_for_these_energies": {"favours_the_defect": "most", "chemical_potentials_from_elements_at_0_K_eV": {"As": -0.11}, "in_equilibrium_with": ["solid Li₃As from the Materials Project", "solid InAs from the Materials Project", "solid K₃As₇ from the Materials Project"]}, "opposite_growth": {"chemical_potentials_from_elements_at_0_K_eV": {"As": -1.63}, "in_equilibrium_with": ["solid K₃As from the Materials Project", "solid K₈In₁₁ from the Materials Project", "solid KLi₂As from the Materials Project"], "adds_to_formation_energy_eV": 1.52}, "unpaired_electrons": {"+1": 0, "0": 1, "-1": 0}, "capture_of_a_carrier": {"charge_before": -1, "captures": "hole", "zero_phonon_line_eV": 0.83, "relaxation_energy_eV": 0.21, "mean_phonon_energy_meV": 25, "huang_rhys_factor": 8.3, "classical_barrier_to_nonradiative_capture_eV": 0.45, "emission_peak_if_radiative_eV": 0.62, "emission_width_at_300_K_eV": 0.25}}, "ground_state": {"method": "r²SCAN+rVV10", "program": "our DFT code", "energy_above_hull_meV_per_atom": 0, "magnetic_order": "none"}, "notes_on_the_results": {"notes": ["Aligned by the mean electrostatic potential, HSE06's valence-band top lies 0.18 eV below r²SCAN+rVV10's, and its conduction-band bottom 0.08 eV above r²SCAN+rVV10's, whose gap is 1.15 eV with the supercell's settings. Unless it is said below, a deep level stays put while those edges move, so its depth changes by that edge's shift.", "At a charge of −1, it has 1 As at 2.33 Å and 1 K at 2.74 Å, and one K atom has moved 0.9 Å away from it. At a charge of 0, with one unpaired electron and 51% of the atoms' spin on one As, it has 1 As at 2.28 Å, and one K atom has moved 0.9 Å away from it. At a charge of +1, it has 2 As at 2.45 to 2.49 Å and 1 Li at 2.75 Å, and 2 K atoms have moved 0.8 to 0.9 Å away from it.", "From its element at 0 K, whatever else that would form, it costs 0.11 eV less.", "At a charge of −1 the defect can capture a hole from the valence-band top, which frees 0.83 eV. The atoms then move, by 1.9 amu^½ Å in mass-weighted distance, and give 0.21 eV to phonons, so the emission peaks at 0.62 eV. Of that relaxation, 0.12 eV is the correction for the cell's size, mostly for the ions' polarisation beyond it. The motion and its forces are only those within the cell. By the forces that set off that motion, the phonons' mean energy is 25 meV, and so the Huang–Rhys factor is 8.3. That makes the band 0.17 eV wide at half its height in the cold, and 0.25 eV at 300 K. The two states' parabolas cross 0.45 eV up, which is the classical barrier to capture without light. Any error in HSE06's gap passes into these energies. Stiff modes rule the phonons' mean energy, so the Huang–Rhys factor is a lower bound. In our tests in GaN, this method's emission peaks were 0.15 to 0.9 eV too low.", "With the Fermi level at the valence-band top, the formation energy is 7.72 eV at a charge of −3. By these runs that charge is never stable, and in a larger cell the defect may not keep it.", "The size correction reaches 1.6 eV, so the energy at a charge of +3 is less sure. Each charge's spin was chosen at a k-point that splits degenerate levels, and in PBEsol unless another came close there, so a higher one may be the true one. Only its likeliest places were calculated, so a lower one may have been missed. Only the nearest neighbours are listed, so longer bonds may be left out."], "on_the_method": {"known_error": "This sort of defect wasn't checked systematically, but donors' levels deeper than 0.1 eV were 0.4 eV from measured ones on average, and anion vacancies' 0.6 eV; formation energies were 0.5 eV off for Schottky and Frenkel pairs, nearly all in halides, and a like calculation of neutral oxygen vacancies was 0.8 eV off."}}, "run_times": {"this_property": ["Our DFT code, r²SCAN single point (24 atoms, 16 k-points): 22 s on 4 vCPUs (AMD EPYC).", "Our DFT code, r²SCAN single point (24 atoms, 72 k-points): 12 s on 16 vCPUs (AMD EPYC).", "Our DFT code, r²SCAN single point with band energies (24 atoms, 16 k-points, bands at 31 k-points): 12 s on 16 vCPUs (AMD EPYC).", "Our DFT code, r²SCAN single point with band energies, 3 runs (24 atoms, 16 k-points): from 27 s (bands at 9 k-points) to 31 s (bands at 5 k-points) on 4 vCPUs (AMD EPYC), summing to 86 s.", "Our DFT code, HSE06 single point with band energies (24 atoms, 45 k-points, bands at 1 k-point): 5.1 min on 32 vCPUs (AMD EPYC).", "Our DFT code, r²SCAN single point with band energies (24 atoms, 45 k-points, bands at 4 k-points): 12 s on 16 vCPUs (AMD EPYC).", "Our DFT code, r²SCAN DFPT Γ-point phonons, permittivity and Born charges with their ground state (24 atoms, 45 k-points, further k-points of its own for the field's response): 2.9 min on 16 vCPUs (AMD EPYC).", "pydefect, finite-size charge corrections, 28 runs: 2 to 3 s each on 4 vCPUs (Intel Xeon), summing to 58 s.", "Its runs, timed or not, include those on the perfect crystal, and any on an element, but not those behind its hull of competing phases."]}}